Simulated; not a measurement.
{"formula": "Sr2GeN2", "space_group": "P4_2/mbc", "property": "shifts of the vibrations at Γ with pressure", "method": {"name": "harmonic modes at Γ, from force constants by perturbation theory in r²SCAN, in cells with 2% less and more volume, with the shape and atoms relaxed", "program": "The DFT code, with our own scripts for the modes and their slopes", "known_error": "In our only test on a metal, Sb, the slope was nearly twice the measured one, while in 14 insulators without moments, half of 62 measured slopes, all under 10 cm⁻¹ per GPa, were met within 0.4."}, "notes": ["A Grüneisen parameter is −d ln ν/d ln V, and a slope is that times the frequency over the bulk modulus, both at zero pressure and 0 K.", "In our tests, two codes' Grüneisen parameters differed by up to 0.15 for lines above 170 cm⁻¹, and mostly by up to 0.4 for those from 90 to 150, and none under 90 was compared. For a line near 90 cm⁻¹ that pressure softens fast, they were −5.9 and −4.4.", "In our tests on 20 non-magnetic metals in r²SCAN, 1.5 times the k-points along each axis changed the highest line's Grüneisen parameter by 3% or less in 18, and by 10 and 14% in the other two.", "The k-points can move a metal's low modes far: in our tests a denser mesh raised one by half in one metal, and made a large imaginary one real in another."], "caution": "Some of these results are doubtful; see the notes after them.", "values": {"highest_mode_slope_cm-1_per_GPa": 5.6, "highest_mode_gruneisen_parameter": 0.58, "least_gruneisen_parameter_of_modes_from_50_cm-1": 0.1, "modes": [{"frequency_cm-1": 59, "symmetry": "A1u", "allowed_in": "neither Raman nor infrared", "gruneisen_parameter": 0.2, "slope_cm-1_per_GPa": 0.2, "kinetic_energy_and_motion": "Sr 61%, Ge 31%"}, {"frequency_cm-1": 65, "symmetry": "Eu", "allowed_in": "infrared", "gruneisen_parameter": 1.2, "slope_cm-1_per_GPa": 1.2, "kinetic_energy_and_motion": "Sr 77%, Ge 16%"}, {"frequency_cm-1": 71, "symmetry": "B1u", "allowed_in": "neither Raman nor infrared", "gruneisen_parameter": 0.5, "slope_cm-1_per_GPa": 0.6, "kinetic_energy_and_motion": "Sr 82%"}, {"frequency_cm-1": 79, "symmetry": "Eg", "allowed_in": "Raman", "gruneisen_parameter": 0.6, "slope_cm-1_per_GPa": 0.7, "kinetic_energy_and_motion": "Sr 61%, Ge 34%"}, {"frequency_cm-1": 87, "symmetry": "Eg", "allowed_in": "Raman", "gruneisen_parameter": 0.1, "slope_cm-1_per_GPa": 0.1, "kinetic_energy_and_motion": "Ge 48%, Sr 44%"}, {"frequency_cm-1": 89, "symmetry": "A2g", "allowed_in": "neither Raman nor infrared", "gruneisen_parameter": 1.4, "slope_cm-1_per_GPa": 1.8, "kinetic_energy_and_motion": "Sr 76%, Ge 19%"}, {"frequency_cm-1": 90, "symmetry": "B1g", "allowed_in": "Raman", "gruneisen_parameter": 1.8, "slope_cm-1_per_GPa": 2.3, "kinetic_energy_and_motion": "Sr 69%, Ge 26%"}, {"frequency_cm-1": 93, "symmetry": "A1g", "allowed_in": "Raman", "gruneisen_parameter": 1.5, "slope_cm-1_per_GPa": 2.1, "kinetic_energy_and_motion": "Sr 60%, Ge 33%"}, {"frequency_cm-1": 95, "symmetry": "Eu", "allowed_in": "infrared", "gruneisen_parameter": 1.7, "slope_cm-1_per_GPa": 2.4, "kinetic_energy_and_motion": "Sr 77%, Ge 19%"}, {"frequency_cm-1": 101, "symmetry": "B1g", "allowed_in": "Raman", "gruneisen_parameter": 0.5, "slope_cm-1_per_GPa": 0.8, "kinetic_energy_and_motion": "Sr 83%"}, {"frequency_cm-1": 104, "symmetry": "B2g", "allowed_in": "Raman", "gruneisen_parameter": 1.5, "slope_cm-1_per_GPa": 2.3, "kinetic_energy_and_motion": "Sr 89%"}, {"frequency_cm-1": 107, "symmetry": "A2u", "allowed_in": "infrared", "gruneisen_parameter": 1.1, "slope_cm-1_per_GPa": 1.8, "kinetic_energy_and_motion": "Sr 93%"}, {"frequency_cm-1": 111, "symmetry": "Eu", "allowed_in": "infrared", "gruneisen_parameter": 0.7, "slope_cm-1_per_GPa": 1.1, "kinetic_energy_and_motion": "Sr 78%, Ge 17%"}, {"frequency_cm-1": 112, "symmetry": "B1u", "allowed_in": "neither Raman nor infrared", "gruneisen_parameter": 0.8, "slope_cm-1_per_GPa": 1.2, "kinetic_energy_and_motion": "Ge 71%, Sr 28%; shifts GeN₂ groups"}, {"frequency_cm-1": 113, "symmetry": "Eg", "allowed_in": "Raman", "gruneisen_parameter": 1.1, "slope_cm-1_per_GPa": 1.8, "kinetic_energy_and_motion": "Sr 71%, Ge 28%"}, {"frequency_cm-1": 118, "symmetry": "B2u", "allowed_in": "neither Raman nor infrared", "gruneisen_parameter": 0.6, "slope_cm-1_per_GPa": 1.1, "kinetic_energy_and_motion": "Ge 81%; shifts GeN₂ groups"}, {"frequency_cm-1": 119, "symmetry": "B2g", "allowed_in": "Raman", "gruneisen_parameter": 2.1, "slope_cm-1_per_GPa": 3.7, "kinetic_energy_and_motion": "Sr 62%, Ge 31%"}, {"frequency_cm-1": 120, "symmetry": "Eu", "allowed_in": "infrared", "gruneisen_parameter": 1.8, "slope_cm-1_per_GPa": 3.1, "kinetic_energy_and_motion": "Sr 89%"}, {"frequency_cm-1": 120, "symmetry": "B1g", "allowed_in": "Raman", "gruneisen_parameter": 1.5, "slope_cm-1_per_GPa": 2.6, "kinetic_energy_and_motion": "Sr 88%"}, {"frequency_cm-1": 125, "symmetry": "Eu", "allowed_in": "infrared", "gruneisen_parameter": 1.6, "slope_cm-1_per_GPa": 2.8, "kinetic_energy_and_motion": "Sr 66%, Ge 26%"}, {"frequency_cm-1": 125, "symmetry": "A2g", "allowed_in": "neither Raman nor infrared", "gruneisen_parameter": 1.8, "slope_cm-1_per_GPa": 3.3, "kinetic_energy_and_motion": "Sr 94%"}, {"frequency_cm-1": 126, "symmetry": "A1g", "allowed_in": "Raman", "gruneisen_parameter": 1.7, "slope_cm-1_per_GPa": 3.1, "kinetic_energy_and_motion": "Sr 58%, Ge 35%"}, {"frequency_cm-1": 134, "symmetry": "Eg", "allowed_in": "Raman", "gruneisen_parameter": 0.9, "slope_cm-1_per_GPa": 1.9, "kinetic_energy_and_motion": "Sr 76%, Ge 22%"}, {"frequency_cm-1": 135, "symmetry": "A2g", "allowed_in": "neither Raman nor infrared", "gruneisen_parameter": 1.5, "slope_cm-1_per_GPa": 3.0, "kinetic_energy_and_motion": "Sr 79%, Ge 17%"}, {"frequency_cm-1": 135, "symmetry": "A2u", "allowed_in": "infrared", "gruneisen_parameter": 1.5, "slope_cm-1_per_GPa": 3.0, "kinetic_energy_and_motion": "Ge 60%, Sr 38%"}, {"frequency_cm-1": 137, "symmetry": "B1g", "allowed_in": "Raman", "gruneisen_parameter": 0.9, "slope_cm-1_per_GPa": 1.8, "kinetic_energy_and_motion": "Sr 60%, Ge 34%"}, {"frequency_cm-1": 139, "symmetry": "Eu", "allowed_in": "infrared", "gruneisen_parameter": 1.1, "slope_cm-1_per_GPa": 2.3, "kinetic_energy_and_motion": "Sr 73%, Ge 22%"}, {"frequency_cm-1": 141, "symmetry": "A1g", "allowed_in": "Raman", "gruneisen_parameter": 1.2, "slope_cm-1_per_GPa": 2.4, "kinetic_energy_and_motion": "Sr 83%"}, {"frequency_cm-1": 145, "symmetry": "Eu", "allowed_in": "infrared", "gruneisen_parameter": 1.3, "slope_cm-1_per_GPa": 2.8, "kinetic_energy_and_motion": "Sr 72%, Ge 25%"}, {"frequency_cm-1": 146, "symmetry": "A1u", "allowed_in": "neither Raman nor infrared", "gruneisen_parameter": 1.9, "slope_cm-1_per_GPa": 4.1, "kinetic_energy_and_motion": "Ge 59%, Sr 39%"}, {"frequency_cm-1": 149, "symmetry": "B2u", "allowed_in": "neither Raman nor infrared", "gruneisen_parameter": 1.4, "slope_cm-1_per_GPa": 3.1, "kinetic_energy_and_motion": "Sr 96%"}, {"frequency_cm-1": 151, "symmetry": "B2g", "allowed_in": "Raman", "gruneisen_parameter": 1.1, "slope_cm-1_per_GPa": 2.4, "kinetic_energy_and_motion": "Ge 63%, Sr 26%; shifts GeN₂ groups"}, {"frequency_cm-1": 152, "symmetry": "Eg", "allowed_in": "Raman", "gruneisen_parameter": 1.9, "slope_cm-1_per_GPa": 4.2, "kinetic_energy_and_motion": "Sr 66%, Ge 32%"}, {"frequency_cm-1": 158, "symmetry": "B2g", "allowed_in": "Raman", "gruneisen_parameter": 1.0, "slope_cm-1_per_GPa": 2.2, "kinetic_energy_and_motion": "Sr 83%"}, {"frequency_cm-1": 161, "symmetry": "Eg", "allowed_in": "Raman", "gruneisen_parameter": 2.0, "slope_cm-1_per_GPa": 4.7, "kinetic_energy_and_motion": "Sr 75%, Ge 23%"}, {"frequency_cm-1": 162, "symmetry": "A1u", "allowed_in": "neither Raman nor infrared", "gruneisen_parameter": 1.7, "slope_cm-1_per_GPa": 4.1, "kinetic_energy_and_motion": "Sr 97%"}, {"frequency_cm-1": 164, "symmetry": "A2g", "allowed_in": "neither Raman nor infrared", "gruneisen_parameter": 0.9, "slope_cm-1_per_GPa": 2.1, "kinetic_energy_and_motion": "Sr 86%"}, {"frequency_cm-1": 167, "symmetry": "A1g", "allowed_in": "Raman", "gruneisen_parameter": 1.3, "slope_cm-1_per_GPa": 3.2, "kinetic_energy_and_motion": "Sr 94%"}, {"frequency_cm-1": 170, "symmetry": "B1u", "allowed_in": "neither Raman nor infrared", "gruneisen_parameter": 2.12, "slope_cm-1_per_GPa": 5.3, "kinetic_energy_and_motion": "Sr 86%"}, {"frequency_cm-1": 173, "symmetry": "Eu", "allowed_in": "infrared", "gruneisen_parameter": 1.24, "slope_cm-1_per_GPa": 3.1, "kinetic_energy_and_motion": "Sr 55%, Ge 36%"}, {"frequency_cm-1": 177, "symmetry": "Eu", "allowed_in": "infrared", "gruneisen_parameter": 1.32, "slope_cm-1_per_GPa": 3.4, "kinetic_energy_and_motion": "Ge 47%, Sr 42%"}, {"frequency_cm-1": 178, "symmetry": "B2u", "allowed_in": "neither Raman nor infrared", "gruneisen_parameter": 2.31, "slope_cm-1_per_GPa": 6.0, "kinetic_energy_and_motion": "Sr 87%"}, {"frequency_cm-1": 178, "symmetry": "B2g", "allowed_in": "Raman", "gruneisen_parameter": 1.16, "slope_cm-1_per_GPa": 3.0, "kinetic_energy_and_motion": "Sr 95%"}, {"frequency_cm-1": 179, "symmetry": "A2g", "allowed_in": "neither Raman nor infrared", "gruneisen_parameter": 0.85, "slope_cm-1_per_GPa": 2.2, "kinetic_energy_and_motion": "Ge 62%, Sr 29%; shifts GeN₂ groups"}, {"frequency_cm-1": 179, "symmetry": "B1g", "allowed_in": "Raman", "gruneisen_parameter": 1.52, "slope_cm-1_per_GPa": 4.0, "kinetic_energy_and_motion": "Ge 49%, Sr 40%; shifts GeN₂ groups"}, {"frequency_cm-1": 180, "symmetry": "A1g", "allowed_in": "Raman", "gruneisen_parameter": 0.86, "slope_cm-1_per_GPa": 2.3, "kinetic_energy_and_motion": "Sr 68%, Ge 27%"}, {"frequency_cm-1": 190, "symmetry": "A2g", "allowed_in": "neither Raman nor infrared", "gruneisen_parameter": 0.8, "slope_cm-1_per_GPa": 2.2, "kinetic_energy_and_motion": "Ge 57%, Sr 34%; shifts GeN₂ groups"}, {"frequency_cm-1": 200, "symmetry": "Eu", "allowed_in": "infrared", "gruneisen_parameter": 0.83, "slope_cm-1_per_GPa": 2.4, "kinetic_energy_and_motion": "Sr 53%, Ge 40%"}, {"frequency_cm-1": 210, "symmetry": "A1g", "allowed_in": "Raman", "gruneisen_parameter": 0.87, "slope_cm-1_per_GPa": 2.7, "kinetic_energy_and_motion": "Ge 57%, Sr 35%; shifts GeN₂ groups"}, {"frequency_cm-1": 216, "symmetry": "B2g", "allowed_in": "Raman", "gruneisen_parameter": 0.47, "slope_cm-1_per_GPa": 1.5, "kinetic_energy_and_motion": "Ge 53%, Sr 40%"}, {"frequency_cm-1": 216, "symmetry": "Eu", "allowed_in": "infrared", "gruneisen_parameter": 0.75, "slope_cm-1_per_GPa": 2.4, "kinetic_energy_and_motion": "Ge 49%, Sr 46%"}, {"frequency_cm-1": 218, "symmetry": "B1g", "allowed_in": "Raman", "gruneisen_parameter": 0.88, "slope_cm-1_per_GPa": 2.8, "kinetic_energy_and_motion": "Sr 55%, Ge 38%"}, {"frequency_cm-1": 243, "symmetry": "B1u", "allowed_in": "neither Raman nor infrared", "gruneisen_parameter": 2.18, "slope_cm-1_per_GPa": 7.7, "kinetic_energy_and_motion": "N 93%; turns GeN₂ groups"}, {"frequency_cm-1": 245, "symmetry": "Eg", "allowed_in": "Raman", "gruneisen_parameter": 2.12, "slope_cm-1_per_GPa": 7.6, "kinetic_energy_and_motion": "N 93%; turns GeN₂ groups"}, {"frequency_cm-1": 252, "symmetry": "A2u", "allowed_in": "infrared", "gruneisen_parameter": 1.87, "slope_cm-1_per_GPa": 6.9, "kinetic_energy_and_motion": "N 88%; turns GeN₂ groups"}, {"frequency_cm-1": 256, "symmetry": "Eg", "allowed_in": "Raman", "gruneisen_parameter": 2.16, "slope_cm-1_per_GPa": 8.1, "kinetic_energy_and_motion": "N 97%; turns GeN₂ groups"}, {"frequency_cm-1": 266, "symmetry": "A2u", "allowed_in": "infrared", "gruneisen_parameter": 2.13, "slope_cm-1_per_GPa": 8.3, "kinetic_energy_and_motion": "N 97%; turns GeN₂ groups"}, {"frequency_cm-1": 267, "symmetry": "B2u", "allowed_in": "neither Raman nor infrared", "gruneisen_parameter": 1.76, "slope_cm-1_per_GPa": 6.9, "kinetic_energy_and_motion": "N 99%; turns GeN₂ groups"}, {"frequency_cm-1": 269, "symmetry": "A1u", "allowed_in": "neither Raman nor infrared", "gruneisen_parameter": 1.98, "slope_cm-1_per_GPa": 7.8, "kinetic_energy_and_motion": "N 95%; turns GeN₂ groups"}, {"frequency_cm-1": 281, "symmetry": "Eg", "allowed_in": "Raman", "gruneisen_parameter": 1.63, "slope_cm-1_per_GPa": 6.7, "kinetic_energy_and_motion": "N 96%; turns GeN₂ groups"}, {"frequency_cm-1": 288, "symmetry": "B1g", "allowed_in": "Raman", "gruneisen_parameter": 1.28, "slope_cm-1_per_GPa": 5.4, "kinetic_energy_and_motion": "N 95%; turns GeN₂ groups"}, {"frequency_cm-1": 300, "symmetry": "B1u", "allowed_in": "neither Raman nor infrared", "gruneisen_parameter": 1.32, "slope_cm-1_per_GPa": 5.8, "kinetic_energy_and_motion": "N 96%; turns GeN₂ groups"}, {"frequency_cm-1": 300, "symmetry": "A1u", "allowed_in": "neither Raman nor infrared", "gruneisen_parameter": 1.26, "slope_cm-1_per_GPa": 5.5, "kinetic_energy_and_motion": "N 94%; turns GeN₂ groups"}, {"frequency_cm-1": 301, "symmetry": "Eu", "allowed_in": "infrared", "gruneisen_parameter": 1.24, "slope_cm-1_per_GPa": 5.5, "kinetic_energy_and_motion": "N 95%; turns GeN₂ groups"}, {"frequency_cm-1": 309, "symmetry": "Eg", "allowed_in": "Raman", "gruneisen_parameter": 1.46, "slope_cm-1_per_GPa": 6.6, "kinetic_energy_and_motion": "N 93%; turns GeN₂ groups"}, {"frequency_cm-1": 322, "symmetry": "Eu", "allowed_in": "infrared", "gruneisen_parameter": 1.22, "slope_cm-1_per_GPa": 5.8, "kinetic_energy_and_motion": "N 97%; turns GeN₂ groups"}, {"frequency_cm-1": 324, "symmetry": "A1g", "allowed_in": "Raman", "gruneisen_parameter": 1.01, "slope_cm-1_per_GPa": 4.8, "kinetic_energy_and_motion": "N 99%; turns GeN₂ groups"}, {"frequency_cm-1": 330, "symmetry": "B2u", "allowed_in": "neither Raman nor infrared", "gruneisen_parameter": 1.14, "slope_cm-1_per_GPa": 5.5, "kinetic_energy_and_motion": "N 93%; turns GeN₂ groups"}, {"frequency_cm-1": 337, "symmetry": "A2g", "allowed_in": "neither Raman nor infrared", "gruneisen_parameter": 1.17, "slope_cm-1_per_GPa": 5.8, "kinetic_energy_and_motion": "N 99%; turns GeN₂ groups"}, {"frequency_cm-1": 337, "symmetry": "B2g", "allowed_in": "Raman", "gruneisen_parameter": 1.18, "slope_cm-1_per_GPa": 5.8, "kinetic_energy_and_motion": "N 94%; turns GeN₂ groups"}, {"frequency_cm-1": 402, "symmetry": "Eu", "allowed_in": "infrared", "gruneisen_parameter": 0.68, "slope_cm-1_per_GPa": 4.0, "kinetic_energy_and_motion": "N 85%; bends GeN₂ groups"}, {"frequency_cm-1": 421, "symmetry": "B1g", "allowed_in": "Raman", "gruneisen_parameter": 0.76, "slope_cm-1_per_GPa": 4.7, "kinetic_energy_and_motion": "N 90%; bends GeN₂ groups"}, {"frequency_cm-1": 425, "symmetry": "A1g", "allowed_in": "Raman", "gruneisen_parameter": 0.79, "slope_cm-1_per_GPa": 4.9, "kinetic_energy_and_motion": "N 91%; bends GeN₂ groups"}, {"frequency_cm-1": 425, "symmetry": "A2g", "allowed_in": "neither Raman nor infrared", "gruneisen_parameter": 0.84, "slope_cm-1_per_GPa": 5.2, "kinetic_energy_and_motion": "N 91%; bends GeN₂ groups"}, {"frequency_cm-1": 428, "symmetry": "B2g", "allowed_in": "Raman", "gruneisen_parameter": 0.55, "slope_cm-1_per_GPa": 3.4, "kinetic_energy_and_motion": "N 93%; bends GeN₂ groups"}, {"frequency_cm-1": 432, "symmetry": "Eu", "allowed_in": "infrared", "gruneisen_parameter": 0.62, "slope_cm-1_per_GPa": 3.9, "kinetic_energy_and_motion": "N 90%; bends GeN₂ groups"}, {"frequency_cm-1": 568, "symmetry": "B1g", "allowed_in": "Raman", "gruneisen_parameter": 0.75, "slope_cm-1_per_GPa": 6.3, "kinetic_energy_and_motion": "N 84%, Ge 16%; stretches Ge–N antisymmetrically"}, {"frequency_cm-1": 573, "symmetry": "Eu", "allowed_in": "infrared", "gruneisen_parameter": 0.74, "slope_cm-1_per_GPa": 6.2, "kinetic_energy_and_motion": "N 82%, Ge 18%; stretches Ge–N antisymmetrically"}, {"frequency_cm-1": 581, "symmetry": "A2g", "allowed_in": "neither Raman nor infrared", "gruneisen_parameter": 0.77, "slope_cm-1_per_GPa": 6.6, "kinetic_energy_and_motion": "N 91%; stretches Ge–N"}, {"frequency_cm-1": 604, "symmetry": "Eu", "allowed_in": "infrared", "gruneisen_parameter": 0.61, "slope_cm-1_per_GPa": 5.4, "kinetic_energy_and_motion": "N 86%; stretches Ge–N"}, {"frequency_cm-1": 605, "symmetry": "B1g", "allowed_in": "Raman", "gruneisen_parameter": 0.61, "slope_cm-1_per_GPa": 5.4, "kinetic_energy_and_motion": "N 93%; stretches Ge–N symmetrically"}, {"frequency_cm-1": 612, "symmetry": "Eu", "allowed_in": "infrared", "gruneisen_parameter": 0.65, "slope_cm-1_per_GPa": 5.8, "kinetic_energy_and_motion": "N 92%; stretches Ge–N"}, {"frequency_cm-1": 619, "symmetry": "A1g", "allowed_in": "Raman", "gruneisen_parameter": 0.61, "slope_cm-1_per_GPa": 5.5, "kinetic_energy_and_motion": "N 84%, Ge 15%; stretches Ge–N antisymmetrically"}, {"frequency_cm-1": 627, "symmetry": "B2g", "allowed_in": "Raman", "gruneisen_parameter": 0.26, "slope_cm-1_per_GPa": 2.3, "kinetic_energy_and_motion": "N 88%; stretches Ge–N"}, {"frequency_cm-1": 640, "symmetry": "A2g", "allowed_in": "neither Raman nor infrared", "gruneisen_parameter": 0.53, "slope_cm-1_per_GPa": 4.9, "kinetic_energy_and_motion": "N 87%; stretches Ge–N"}, {"frequency_cm-1": 648, "symmetry": "B2g", "allowed_in": "Raman", "gruneisen_parameter": 0.55, "slope_cm-1_per_GPa": 5.2, "kinetic_energy_and_motion": "N 91%; stretches Ge–N"}, {"frequency_cm-1": 650, "symmetry": "Eu", "allowed_in": "infrared", "gruneisen_parameter": 0.15, "slope_cm-1_per_GPa": 1.4, "kinetic_energy_and_motion": "N 93%; stretches Ge–N symmetrically"}, {"frequency_cm-1": 657, "symmetry": "A1g", "allowed_in": "Raman", "gruneisen_parameter": 0.58, "slope_cm-1_per_GPa": 5.6, "kinetic_energy_and_motion": "N 93%; stretches Ge–N symmetrically"}], "bulk_modulus_GPa": 68, "percent_change_of_axes_for_1_percent_of_volume": {"a": 0.3, "c": 0.39}}, "structure": {"cell": {"a": 11.768, "c": 5.387}, "sites": [["Sr", "8h", 0.0222, 0.3483, 0], ["Sr", "8h", 0.133, 0.919, 0], ["Ge", "8h", 0.2441, 0.6508, 0], ["N", "8h", 0.0989, 0.1337, 0], ["N", "8h", 0.1656, 0.5119, 0]], "relaxed_in": "r²SCAN", "starting_structure": "a measured one from the Crystallography Open Database"}, "ground_state": {"method": "r²SCAN", "program": "dft", "energy_above_hull_meV_per_atom": 0, "magnetic_order": "none"}, "notes_on_the_results": {"notes": ["If it's really a metal, free electrons largely hide the infrared lines.", "A separate calculation of its harmonic spectrum, by frozen waves, found no imaginary mode at its own wavevectors.", "The remaining notes are on the crystal's structure and ground state.", "The ground state's bands, in r²SCAN, touch or overlap only slightly, and that functional can close a real gap."]}, "run_times": {"this_property": ["r²SCAN relaxation in a fixed cell, 5 runs (40 atoms, 126 k-points): from 47 s (1 step) to 2.6 min (4 steps) on 16 vCPUs (Intel Xeon), summing to 7.5 min.", "r²SCAN DFPT Γ-point phonons with their ground state, 3 runs (40 atoms, 126 k-points): 3.6 to 4.6 h each on 16 vCPUs (Intel Xeon), summing to 12 h.", "Together these used 198 vCPU-hours."]}}